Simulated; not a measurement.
{"formula": "Si2Se3S", "space_group": "Cm", "property": "doping limits", "method": {"name": "r²SCAN+rVV10 supercells of the charged native defects, at one k-point, corrected for their size, and set against HSE06's band edges", "program": "VASP 6.6.1, with our DFT code for the band edges and the permittivity, and pydefect 0.10.1 for the correction", "known_error": "Where two crystals' limits differed by 0.75 eV or more, the one with the lower value had reached the higher measured carrier density in 26 of 26 p-type pairs, mostly against three oxides, and 36 of 47 n-type ones, and in wide gaps the limits can be too hopeful by 0.7 eV or more."}, "notes": ["The limits are from vacancies of Si, Se and S; interstitial Si, Se and S; the antisites S on Si, Se on Si, Si on S and Si on Se. Net charges are in brackets, with any spin. With its electrons paired, each is taken at its usual charges. Unpaired electrons are tried where one of those states has a level for them. A listed state needn't be the defect's stable one anywhere in the gap, and at a high charge may include carriers that the host traps beside it. The supercell has 48 atoms, and its images lie 11.5 Å apart. There, at one mean-value k-point, away from Γ, VASP relaxed 28 defect structures with PBEsol, and then, with r²SCAN+rVV10, each defect's best at each charge that it held. A relaxation stops, often at its first step in the second functional, once it is predicted to gain under 4 meV more in the first or 8 meV in the second, and that gain is counted. One that runs out of steps may have up to 50 meV left. The size correction (after Kumagai and Oba) uses a static permittivity of 4.0 to 8.8 by axis.", "A limit is the Fermi level at which the first of these native defects costs nothing, and says nothing of whether a dopant dissolves or is shallow.", "The remaining notes are on the crystal's structure and ground state.", "The gap in r²SCAN+rVV10 is typically 20 to 30% too narrow, by our tests."], "structure": {"cell": {"a": 11.293, "b": 5.759, "c": 5.856, "beta": 121.02}, "sites": [["Si", "4b", 0, 0.2467, 0], ["Se", "2a", 0.1249, 0, 0.3472], ["Se", "2a", 0.3727, 0, 0.0863], ["Se", "2a", 0.6225, 0, 0.9012], ["S", "2a", 0.8865, 0, 0.6876]], "relaxed_in": "r²SCAN+rVV10", "starting_structure": "a calculated one from the Open Quantum Materials Database"}, "values": {"host_band_gap_eV": 2.89, "p_type_limit_above_valence_band_eV": null, "n_type_limit_below_conduction_band_eV": null, "growth_for_these_limits": "the best for each doping"}, "ground_state": {"method": "r²SCAN+rVV10", "program": "our DFT code", "energy_above_hull_meV_per_atom": 17, "magnetic_order": "none"}, "notes_on_the_results": {"notes": ["Aligned by the mean electrostatic potential, HSE06's valence-band top lies 0.36 eV below r²SCAN+rVV10's, and its conduction-band bottom 0.28 eV above r²SCAN+rVV10's, whose gap is 2.25 eV with the supercell's settings. HSE06 can make a gap this wide too narrow, and both limits too hopeful. In our tests the limits were up to 0.7 eV too hopeful in main-group oxides and nitrides, and the gaps fell shortest in salts, while those of titanates and a tantalate were about right. The chemical potentials are bounded by the crystal's competing phases, calculated in our DFT code with r²SCAN+rVV10 at 0 K. Any lower form of its own formula is ignored. These energies put the crystal 17 meV per atom above its competing phases of other formulas, which is within the functional's error, so it is taken as level with them, which narrows the chemical potentials' range or fixes them.", "p-type limit: not settled, since the whole cell rearranged around interstitial Si (4+), S on Si (2+) and Se on Si (2+), which might pin first. The structures that did settle put it at −1.73 eV or more, counted from the valence-band top into the gap. Only with the Fermi level at that value would the Se vacancy (2+) cost nothing. This is with chemical potentials, counted from the elements at 0 K, of −1.51 eV for Si, 0.00 eV for Se and −0.37 eV for S, in equilibrium with elemental Se, solid SiS₂ from the Materials Project and solid SiSe₂ (structure by analogy).", "In that growth, with the Fermi level at the valence-band top, the formation energy is 3.46 eV for the Se vacancy (2+). Around the Se vacancy (2+), its 2 nearest Si (at first 2.28 Å away) move about 0.3 Å outwards, and two Se have formed a bond of 2.71 Å.", "n-type limit: not settled, since the whole cell rearranged around interstitial S (2−) and interstitial Se (2−), which might pin first. The structures that did settle put it at −0.87 eV or more, counted from the conduction-band bottom into the gap. Only with the Fermi level at that value would the S vacancy (2−) and the Si vacancy (4−) cost nothing. This is with chemical potentials, counted from the elements at 0 K, of −0.14 eV for Si, −0.69 eV for Se and −1.06 eV for S, in equilibrium with solid SiS₂ from the Materials Project and solid SiSe₂ (structure by analogy).", "In that growth, with the Fermi level at the conduction-band bottom, the formation energies, in the order in which the acceptors would pin it, are 1.75 eV for the S vacancy (2−), 3.49 eV for the Si vacancy (4−), 2.71 eV for the Si vacancy (3−, spin 1/2), 1.89 eV for the Se vacancy (2−), 2.06 eV for Si on S (2−), 2.20 eV for Si on Se (2−), 1.30 eV for the S vacancy (−, spin 1/2), 1.39 eV for the Se vacancy (−, spin 1/2), 1.63 eV for Si on S (−, spin 1/2) and 1.66 eV for Si on Se (−, spin 1/2). Where a defect costs more at a greater charge, by these energies it never takes that charge with the Fermi level in the gap. Around the S vacancy (2−), its 2 nearest Si (at first 2.14 Å away) move about 0.35 Å inwards.", "The S vacancy (2+), the S vacancy (+) and the Se vacancy (+) are left out, since each doesn't hold that charge here, and takes electrons from the valence band or from distant atoms. Whether a defect holds a charge was tested only in PBEsol or r²SCAN, so a state that is left out might be held with the Fermi level between r²SCAN's band edge and HSE06's. A hole or an electron in a wide orbital that is made of a band's own states is taken to move with that band's edge from r²SCAN to HSE06. The formation energies above include that change, which is 0.72 eV for the Se vacancy (2+)."]}, "run_times": {"this_property": ["Our DFT code, r²SCAN single point, 2 runs (6 atoms): 9 s (60 k-points) and 13 s (245 k-points) on 4 vCPUs (AMD EPYC).", "Our DFT code, r²SCAN single point with band energies, 3 runs (6 atoms): from 8 s (60 k-points, bands at 15 k-points) to 16 s (60 k-points, bands at 118 k-points) on 4 vCPUs (AMD EPYC), summing to 36 s.", "Our DFT code, HSE06 single point with band energies (6 atoms, 60 k-points, bands at 3 k-points): 42 s on 16 vCPUs (AMD EPYC).", "Our DFT code, r²SCAN DFPT Γ-point phonons, permittivity and Born charges with their ground state (6 atoms, 120 k-points, further k-points of its own for the field's response): 22 s on 16 vCPUs (AMD EPYC).", "pydefect, finite-size charge corrections, 39 runs: 2 to 3 s each on 4 vCPUs, summing to 89 s.", "Our DFT code, r²SCAN DFPT permittivity and Born charges with their ground state (6 atoms, 120 k-points, further k-points of its own for the field's response): 11 s on 16 vCPUs (AMD EPYC).", "Our DFT code, RPA@r²SCAN dielectric matrix at one q-point with its ground state (6 atoms, 4 k-points, 681 empty bands, 150 eV screening cutoff): 10 s on 16 vCPUs (AMD EPYC).", "Our DFT code, DD-RSH-CAM single point (6 atoms, 60 k-points): 57 s on 16 vCPUs (AMD EPYC).", "Our DFT code, DD-RSH-CAM's screened stand-in single point with band energies (6 atoms, 60 k-points, bands at 3 k-points): 72 s on 16 vCPUs (AMD EPYC).", "Its runs, timed or not, include those on the perfect crystal, and any on an element, but not those behind its hull of competing phases."]}}